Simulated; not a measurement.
{"formula": "La4Sc", "space_group": "I4/mmm", "property": "orbital make-up of the electronic states", "method": {"name": "r²SCAN, with Löwdin's projections of the states", "program": "our DFT code", "known_error": "In our tests on 61 crystals, our DFT code and VASP agreed within 0.05 eV on a centre and 1 point on a share nine times in ten, but another choice of orbitals often changes a share by 10 to 60% of itself, and typically moves a centre by 0.1 eV, or by 0.3 for an early metal's d and 0.7 for a metal's p."}, "notes": ["Our DFT code projects the states on free atoms' orbitals, made orthogonal by Löwdin's method, and our own script averages over energy, so counts and shares are approximate.", "The remaining notes are on the crystal's structure and ground state.", "r²SCAN can give a metal moments that are too large, or that the real one lacks, and can choose the wrong order."], "structure": {"cell": {"a": 3.713, "c": 25.755}, "sites": [["La", "4e", 0, 0, 0.1971], ["La", "4e", 0, 0, 0.4063], ["Sc", "2a", 0, 0, 0]], "relaxed_in": "r²SCAN", "starting_structure": "a calculated one from the Alexandria database"}, "values": {"filled_shells": null, "shares_at_the_fermi_level_percent": null}, "ground_state": {"method": "r²SCAN", "program": "our DFT code", "energy_above_hull_meV_per_atom": 23, "magnetic_order": "ferromagnetic"}, "notes_on_the_results": {"notes": ["A run for this analysis departs from the ground state's: the energy differs by over 25 meV per atom and a moment differs by 0.77 μB. So one of the two isn't converged, or they are in different states. For that reason its figures, which follow, don't count as the crystal's values. Filled states per atom, of the shells that this analysis covers, with their centre, and in brackets their mean energies around the 10% and the 90% mark: La 5d, 2.4 electrons at −0.90 eV (−1.75 to −0.21); La 4f, 0.1 electrons at −0.53 eV (−1.27 to −0.08); Sc 3d, 1.5 electrons at −0.67 eV (−1.60 to −0.16). Energies are from the Fermi level, and states are counted down to −12 eV, or −17 for La 5d and Sc 3d. A shell may have gaps between its marks, and a little weight in a distant band can pull either one far out. The d shells of La and Sc are wide enough to take in part of their neighbours' states, so their counts can be too high. The f shell of La is empty in the free atom, so what is counted in it is mixed in from other states, and depends much on the projection.", "A run for this analysis departs from the ground state's: the energy differs by over 25 meV per atom and a moment differs by 0.77 μB. So one of the two isn't converged, or they are in different states. For that reason its figures, which follow, don't count as the crystal's values. States at the Fermi level, per eV and per atom of each element: La 5d 0.917, La 4f 0.120 and Sc 3d 1.033. So the states there are 64% La 5d, 8% La 4f, 18% Sc 3d and 9% in other orbitals. The d shells of La and Sc are wide enough to take in part of their neighbours' states, so their shares can be too high. The f shell of La is empty in the free atom, so its share depends much on the projection. All the states, of both spins, per eV and atom: 1.139 at the Fermi level. Below it they average 1.422 over 0.3 eV and 1.534 over 1.5 eV, and above it 1.771 and 1.838. Within 1.5 eV of the Fermi level, and averaged over about 0.1 eV, that density is highest (2.26) at +1.20 eV. It is lowest (1.01) at the lower end of that range."]}, "run_times": {"this_property": ["Our DFT code, r²SCAN single point with density of states, 4 runs (5 atoms, 18×18×18 k-mesh for the density of states, spin-polarised): from 76 s (10×10×10 k-mesh) to 2.2 min (15×15×15 k-mesh) on 16 vCPUs (AMD EPYC), summing to 7.0 min."]}}